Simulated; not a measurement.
{"formula": "Na2TeCl6", "space_group": "R-3", "property": "relaxed structure and formation energy", "method": {"name": "r²SCAN+rVV10", "program": "dft", "known_error": "On layered crystals in our tests, it missed measured formation enthalpies by 0.08 eV per atom and volumes by 1.9% on average. Its competing phases and elements may have used any of our builds. Put on one zero, their energies agreed within 0.13 meV per atom in nine of ten, but about one magnetic run in fifty ended in another state."}, "notes": ["A learned potential took the relaxation's first steps, and DFT finished it. No distortion of lower symmetry was looked for, except any that an order of spins or orbitals brings, so the crystal may be unstable against one.", "The values with spin–orbit coupling rest on a further run, with no atom moved. All the others leave it out.", "The hull is built from a list of measured and predicted phases of these elements, in the same method. Most of those were relaxed by a learned potential and then loosely by DFT, which in a few left the potential's cell as it was.", "The formation energy is relative to bcc Na, trigonal Te and Cl₂ molecules.", "The gap of a halide in r²SCAN+rVV10 is typically 25 to 35% too narrow, by our tests.", "With spin–orbit coupling a gap in r²SCAN+rVV10 is usually too narrow, so it needn't be nearer the real one than the gap without."], "values": {"formation_energy_eV_per_atom": -1.393, "energy_above_hull_meV_per_atom": 7, "cohesive_energy_eV_per_atom": 2.8, "band_gap_eV": 3.31, "gap_is_direct": false, "least_direct_gap_eV": 3.32, "density_g_per_cm3": 2.72, "volume_Å3_per_atom": 26.18, "magnetic_order": "none", "formation_energy_with_spin_orbit_eV_per_atom": -1.386, "band_gap_with_spin_orbit_eV": 2.97, "least_direct_gap_with_spin_orbit_eV": 3.09, "dimensions_of_bonding": 2, "is_polar": false, "nearest_neighbours_Å": {"Te–Cl": 2.56, "Na–Cl": 2.78}, "neighbours": {"Na": "6 Cl (3 at 2.78 and 3 at 2.80 Å) [NaCl₆ octahedron, angles 80 to 100°]", "Te": "6 Cl at 2.56 Å [TeCl₆ octahedron]", "Cl": "1 Te at 2.56 Å and 2 Na at 2.78 and 2.80 Å"}, "shortest_distances_of_other_pairs_Å": {"Na–Na": 3.97}, "lowest_mixture_of_other_formulas": [{"formula": "TeCl4", "space_group": "C2/c", "share_of_atoms": 0.556, "formation_energy_eV_per_atom": -0.803, "structure_is_from": "the Materials Project"}, {"formula": "NaCl", "space_group": "Fm-3m", "share_of_atoms": 0.444, "formation_energy_eV_per_atom": -2.147, "structure_is_from": "the Materials Project"}], "energy_above_that_mixture_meV_per_atom": 7}, "structure": {"cell": {"a": 6.859, "c": 17.353}, "sites": [["Na", "6c", 0, 0, 0.3251], ["Te", "3a", 0, 0, 0], ["Cl", "18f", 0.0156, 0.3158, 0.0833]], "relaxed_in": "r²SCAN+rVV10", "before_relaxation": {"source": "a calculated one, made by putting other elements into a structure from the Materials Project or the Crystallography Open Database and relaxing it with the learned potential PET-OMat", "space_group": "R-3", "cell": {"a": 7.1, "c": 19.073}, "sites": [["Na", "6c", 0, 0, 0.3318], ["Te", "3a", 0, 0, 0], ["Cl", "18f", 0.0031, 0.3031, 0.0754]]}}, "notes_on_the_results": {"notes": ["Through its 6 Cl, Na shares edges with 3 Na and 3 Te. Through its 6 Cl, Te shares edges with 6 Na.", "The strongest bonds, judged by their lengths, form layers, and the shortest contact between those is Cl–Cl at 3.70 Å.", "Another structure of this formula, one built by analogy with a form of K₂TeCl₆, in space group Fm-3m, lies 121 meV per atom above the crystal.", "No moments survive from a start with parallel spins.", "The band gap is indirect, from the zone-boundary point k = (0, 0, 1.5) to the zone-boundary point k = (0.5, 0, 0.5). The least direct gap lies at the zone-boundary point k = (0, 0, 1.5). Here k is in the reciprocal axes of the conventional cell."]}, "run_times": {"relaxation_and_ground_state": ["r²SCAN+rVV10 single point, 2 runs (9 atoms): 6 s (50 k-points, spin-polarised) and 7 s (3×3×3 k-mesh) on 4 vCPUs (AMD EPYC).", "r²SCAN+rVV10 relaxation (9 atoms, 50 k-points, 7 steps): 13 s on 4 vCPUs (AMD EPYC).", "r²SCAN+rVV10 relaxation (9 atoms, 196 k-points, 2 steps): 6 s on 16 vCPUs (AMD EPYC).", "r²SCAN+rVV10 single point with band energies, 2 runs (9 atoms, 50 k-points): 6 s (bands at 41 k-points) and 7 s (bands at 17 k-points) on 4 vCPUs (AMD EPYC).", "r²SCAN+rVV10+SOC single point with band energies, 2 runs (9 atoms, 3×3×3 k-mesh): 6 s (bands at 9 k-points) and 11 s (with a search for the band edges over many further k-points) on 16 vCPUs.", "Together these used 8.7 vCPU-minutes."]}}